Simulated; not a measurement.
{"subject": "InP with N on 1.56% of the P sites (3.1×10²⁰ cm⁻³)", "series": ["Dopants on 1.56% of the P sites of InP (3.1×10²⁰ cm⁻³)", "N on P in InP"], "host": {"name": "InP", "space_group": "F-43m", "conventional_vectors_ang": {"a": [5.886, 0.0, 0.0], "b": [0.0, 5.886, 0.0], "c": [0.0, 0.0, 5.886]}, "about": "Its lattice was relaxed beforehand in our DFT code, with r²SCAN+rVV10.", "conduction_edge_at": "Γ", "valence_edge_at": "Γ"}, "cell": {"about": "One neutral dopant in a periodic cell with the undoped lattice, so the dopants form an ordered array, all of them substitutional, with no pairs, clusters or compensating defects. It doesn't show whether so much can be dissolved, or how much of it would be active in a real sample. In particular, one neutral dopant can't form a negative DX centre by taking another's electron.", "formula": "In64P63N", "nearest_dopants_apart_ang": 16.6, "vectors_ang": [[0.0, 11.771, 11.771], [11.771, 0.0, 11.771], [11.771, 11.771, 0.0]]}, "structure": {"method": "r²SCAN in VASP 6.6.1 (our patched build), on a k-mesh of 3×3×3, through Γ, with our own optimiser. PBEsol first relaxed 6 starts with no symmetry in a cell of 64 atoms: the dopant on its site, with its neighbours moved out or in, with a bond broken in either of two ways, and shaken. r²SCAN then relaxed the lowest few there, each with the symmetry that it nearly had, and the best once more with no symmetry and a bond stretched. The lowest, and up to three others that might be lower at this concentration, were then relaxed in this cell. A form with less symmetry is taken only if it's lower by about 0.03 eV. In r²SCAN, a dopant whose valence differs from the replaced atom's began with a moment, and unless one is given lost it, or was lower without it. A hybrid's own relaxation, which wasn't run, might trap a carrier that this leaves free.", "site": "P site, beside 4 In", "point_group": "-43m", "keeps_the_site's_symmetry": true, "dopant's_move_ang": 0.0, "bonds_ang": ["In 2.249", "In 2.249", "In 2.249", "In 2.249"], "the_replaced_atom's_bonds_ang": ["In 2.549", "In 2.549", "In 2.549", "In 2.549"], "atoms_near_the_dopant_ang": ["N 0.000 0.000 0.000", "In -1.298 1.298 1.298", "In 1.298 -1.298 1.298", "In -1.298 -1.298 -1.298", "In 1.298 1.298 -1.298", "P 2.884 2.884 -0.005", "P -2.884 -2.884 -0.005", "P 2.884 -0.005 2.884", "P 0.005 -2.884 2.884", "P -2.884 -0.005 -2.884", "P 0.005 2.884 -2.884", "P -0.005 2.884 2.884", "P -2.884 0.005 2.884", "P -2.884 2.884 0.005", "P -0.005 -2.884 -2.884", "P 2.884 0.005 -2.884", "P 2.884 -2.884 0.005"]}, "lattice_strain": {"method": "r²SCAN in VASP 6.6.1 (our patched build): the doped cell's stress, less the undoped cell's and corrected for the plane waves' cutoff and the forces left on its atoms, over the host's stiffness. This is the strain that would free the cell, to first order, averaged over the dopant's orientations. It includes the free carriers' own effect. The bands below are at the undoped lattice, and the gap's further change is the undoped host's under this strain, in r²SCAN.", "known_error": "Against measured lattices, for 17 dopants in Si, Ge, diamond, GaAs, GaSb and two oxides, the median error in the strain over the dopants' density was 0.25 Å³, or 9%, with every sign right, which passed our check. In those oxides, Nb's in SrTiO₃ was 1% too large, and Sn's in In₂O₃ 37% too small. It has no layered host.", "mean_linear_strain_percent": -0.241, "linear_strain_over_the_dopants'_density_ang3": -7.85, "gap's_further_change_eV": 0.042}, "bands": {"method": "Each method is a self-consistent run in VASP 6.6.1 (our patched build) on the structure above, with a Gaussian smearing of 0.08 eV and no spin–orbit coupling. Our own script unfolds its orbitals by projecting them on the host's Bloch states. A doped cell's band edge is where most of the weight of the host's edge state has gone, so the dopant's own states may lie in the gap beyond it. Where the dopant splits degenerate states, an edge or valley is the mean of those that fold onto one k-point of the cell. Changes are from the same cell with no dopant, and an edge's own shift is against the mean potential at the cores of the host's atoms beyond the dopant's neighbours. A share on an atom is that of the weight within all the atoms' spheres. Carriers count as free where over half of their orbital (or 35%, if that gives a whole number of them) lies on the host's few states nearest the edge, or nearly all on its nearest dozen, and the edge itself holds some. Two filled orbitals that share one such state evenly count as one. The plane waves reach 430 eV, with the PAW files In_d_GW, N_GW and P_GW.", "known_error": "For 11 isovalent dopants in tetrahedral hosts and In₂O₃, HSE06's change of gap, with the lattice free, always had the measured sign, and a median error of 0.02 eV, or 18% (15 to 34% in the meta-GGAs). It missed our check on the differences between one host's dopants. In our tests on F in ZnO and Al in Si, a cutoff of 620 eV with finer grids moved the meta-GGAs' change of gap, Fermi level and mass by at most 1%. For Al in 54 atoms of Si, a finer k-mesh moved HSE06's by 3%, 1% and under 1%. The array's shape matters. For 147 dopants in two shapes of cell, scaled to one concentration, r²SCAN's change of gap differed by a median of 0.012 eV (28% of it), and for one in ten by over 0.04 eV, or more than its own size. ", "r²SCAN, a meta-GGA": {"k_mesh": "3×3×3, through Γ", "spin": "It was run without spin.", "outcome": "It gives no free carriers.", "gap_change_eV": -0.268, "conduction_edge": {"shift_eV": -0.28, "weight_kept_percent": 69, "on_the_dopant_percent": 3.8, "split_between": [{"shift_eV": -0.28, "weight_percent": 69}, {"shift_eV": 0.396, "weight_percent": 29}]}, "valence_edge": {"shift_eV": -0.012, "weight_kept_percent": 98, "on_the_dopant_percent": 0.6}, "gap_between_the_cell's_filled_and_empty_bands_at_the_k_points_run_eV": 0.814}, "TASK, a meta-GGA made for band gaps": {"k_mesh": "3×3×3, through Γ", "spin": "It was run without spin.", "outcome": "It gives no free carriers.", "gap_change_eV": -0.398, "conduction_edge": {"shift_eV": -0.411, "weight_kept_percent": 51, "on_the_dopant_percent": 6.2, "split_between": [{"shift_eV": -0.411, "weight_percent": 51}, {"shift_eV": 0.258, "weight_percent": 45}]}, "valence_edge": {"shift_eV": -0.013, "weight_kept_percent": 98, "on_the_dopant_percent": 0.6}, "gap_between_the_cell's_filled_and_empty_bands_at_the_k_points_run_eV": 1.437}, "LAK, a meta-GGA made for gaps and bonding": {"k_mesh": "3×3×3, through Γ", "spin": "It was run without spin.", "outcome": "It gives no free carriers.", "gap_change_eV": -0.35, "conduction_edge": {"shift_eV": -0.36, "weight_kept_percent": 57, "on_the_dopant_percent": 5.0, "split_between": [{"shift_eV": -0.36, "weight_percent": 57}, {"shift_eV": 0.31, "weight_percent": 40}]}, "valence_edge": {"shift_eV": -0.01, "weight_kept_percent": 98, "on_the_dopant_percent": 0.6}, "gap_between_the_cell's_filled_and_empty_bands_at_the_k_points_run_eV": 1.256}, "no_result": {"HSE06": "It wasn't run in this cell."}, "agreement": "The methods agree on the number of free carriers. At the undoped lattice the gap narrows in r²SCAN, TASK and LAK."}, "run_times": ["PBEsol relaxation of a doped cell in VASP, 6 runs (64 atoms): 178 to 399 s each on 16 vCPUs (AMD EPYC, Intel Xeon).", "r²SCAN relaxation of a doped cell in VASP, 3 runs (64 to 128 atoms): 634 to 6,469 s each on 32 vCPUs (AMD EPYC).", "r²SCAN bands of the doped cell in VASP (128 atoms): 4,035 s on 32 vCPUs (Intel Xeon).", "r²SCAN bands of the undoped cell in VASP (128 atoms): 2,684 s on 32 vCPUs (Intel Xeon).", "TASK bands of the doped cell in VASP (128 atoms): 5,955 s on 32 vCPUs (AMD EPYC).", "TASK bands of the undoped cell in VASP (128 atoms): 6,221 s on 32 vCPUs (AMD EPYC).", "LAK bands of the doped cell in VASP (128 atoms): 5,073 s on 32 vCPUs (Intel Xeon).", "LAK bands of the undoped cell in VASP (128 atoms): 4,977 s on 32 vCPUs (AMD EPYC).", "r²SCAN stress of the doped cell in VASP (128 atoms): 8,529 s on 32 vCPUs (AMD EPYC).", "r²SCAN stress of the undoped cell in VASP (128 atoms): 6,086 s on 32 vCPUs (AMD EPYC)."]}